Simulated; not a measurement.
{"formula": "K2CdBrCl3", "space_group": "Immm", "property": "relaxed structure and formation energy", "method": {"name": "r²SCAN+rVV10", "program": "dft"}, "notes": ["A learned potential took the relaxation's first steps, and DFT finished it. No distortion of lower symmetry was looked for, except any that an order of spins or orbitals brings, so the crystal may be unstable against one.", "The hull is built from a list of measured and predicted phases of these elements, in the same method. Most of those were relaxed by a learned potential and then loosely by DFT, which in a few left the potential's cell as it was.", "A label such as Cl1 counts that element's sites, in the structure's order.", "The formation energy is relative to bcc K, hcp Cd, solid Br₂ and Cl₂ molecules.", "Our list of phases has no other structure of this formula, so none was compared.", "The gap of a halide in r²SCAN+rVV10 is typically 25 to 35% too narrow, by our tests."], "structure": {"cell": {"a": 5.19, "b": 5.398, "c": 15.529}, "sites": [["K", "4i", 0, 0, 0.3605], ["Cd", "2a", 0, 0, 0], ["Br", "2d", 0.5, 0, 0.5], ["Cl", "2b", 0, 0.5, 0.5], ["Cl", "4i", 0, 0, 0.1663]], "relaxed_in": "r²SCAN+rVV10", "before_relaxation": {"source": "a calculated one from the Alexandria database", "space_group": "Immm", "cell": {"a": 5.324, "b": 5.521, "c": 15.712}, "sites": [["K", "4i", 0, 0, 0.3597], ["Cd", "2a", 0, 0, 0], ["Br", "2d", 0.5, 0, 0.5], ["Cl", "2b", 0, 0.5, 0.5], ["Cl", "4i", 0, 0, 0.1652]]}}, "values": {"formation_energy_eV_per_atom": -1.796, "energy_above_hull_meV_per_atom": 72, "cohesive_energy_eV_per_atom": 3.02, "band_gap_eV": 3.57, "gap_is_direct": false, "least_direct_gap_eV": 4.06, "density_g_per_cm3": 2.88, "volume_Å3_per_atom": 31.07, "magnetic_order": "none", "dimensions_of_bonding": 3, "is_polar": false, "nearest_neighbours_Å": {"Cd–Cl": 2.58, "Cd–Br": 2.7, "K–Cl": 3.02}, "neighbours": {"K": "7 Cl (1 at 3.02, 2 at 3.46 and 4 at 3.77 Å) and 2 Br at 3.38 Å", "Cd": "4 Cl (2 at 2.58 and 2 at 2.59 Å) and 2 Br at 2.70 Å [CdCl₄Br₂ octahedron]", "Br": "2 Cd at 2.70 Å (180° apart) and 4 K at 3.38 Å", "Cl1": "2 Cd at 2.59 Å (180° apart) and 4 K at 3.46 Å", "Cl2": "1 Cd at 2.58 Å and 5 K (1 at 3.02 and 4 at 3.77 Å)"}, "lowest_mixture_of_other_formulas": [{"formula": "K4CdCl6", "space_group": "R-3c", "share_of_atoms": 0.524, "formation_energy_eV_per_atom": -2.081, "structure_is_from": "the Materials Project"}, {"formula": "KCdBr3", "space_group": "Pnma", "share_of_atoms": 0.238, "formation_energy_eV_per_atom": -1.446, "structure_is_by_analogy": true}, {"formula": "KCdCl3", "space_group": "Pnma", "share_of_atoms": 0.238, "formation_energy_eV_per_atom": -1.818, "structure_is_from": "the Materials Project"}], "energy_above_that_mixture_meV_per_atom": 72}, "notes_on_the_results": {"notes": ["Through its 2 Br and 4 Cl, Cd shares corners with 4 Cd (Cd–Cl/Br–Cd 180°). That count leaves out K.", "No moments survive from a start with parallel spins.", "The band gap is indirect, from the zone-boundary point k = (0.5, 0.5, 0) to Γ. The least direct gap lies at Γ. Here k is in the reciprocal axes of the conventional cell."], "on_the_method": {"known_error": "On compounds with a large volume per atom in our tests, it missed measured formation enthalpies by 0.06 eV per atom and volumes by 1.7% on average. Its competing phases and elements may have used any of our builds. Put on one zero, their energies agreed within 0.13 meV per atom in nine of ten, but about one magnetic run in fifty ended in another state."}}, "run_times": {"relaxation_and_ground_state": ["The learned potential PET-MAD, first guess at the structure, which DFT may not use (7 atoms): 11 s on 4 vCPUs (AMD EPYC).", "r²SCAN+rVV10 single point, 2 runs (7 atoms): 10 s (200 k-points) and 12 s (36 k-points, spin-polarised) on 4 vCPUs (Intel Xeon).", "r²SCAN+rVV10 relaxation (7 atoms, 36 k-points, 5 steps): 13 s on 4 vCPUs (Intel Xeon).", "r²SCAN+rVV10 single point with band energies, 3 runs (7 atoms, 72 k-points): from 11 s (bands at 24 k-points) to 16 s (bands at 63 k-points) on 4 vCPUs (Intel Xeon), summing to 38 s.", "Together these used 5.6 vCPU-minutes."]}}